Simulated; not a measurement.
{"formula": "ZrNi6Ga6", "space_group": "Immm", "property": "electric field gradients and quadrupole couplings", "method": {"name": "r²SCAN", "program": "our DFT code", "known_error": "In our tests on 74 crystals, none a known magnet or with a U, 83 quadrupole couplings lay typically 10% from the measured ones, but small ones can be far off, and in four salts with nearly degenerate d orbitals Fe's Mössbauer splittings were mostly 1.6 to 3 times too large."}, "notes": ["The gradients are for atoms at rest. Vzz is the tensor's principal value of largest size. A coupling is the size of eQVzz/h, for the isotope's tabulated quadrupole moment Q (Stone, IAEA, INDC(NDS)-0833, 2021). A site's number counts its element's sites in the structure's order.", "The gradients are those of the magnetic state, whose order, uneven filling of the orbitals or slight distortion can give a site a gradient or an asymmetry that the structure's symmetry forbids. Where it makes a site's atoms differ, the largest is given. An NQR line leaves out the hyperfine field of that order, which would split it."], "caution": "Some of these results are doubtful; see the notes after them.", "values": {"sites": {"Zr": {"Vzz_1e21_V_per_m2": -5.5, "asymmetry": 0.1, "isotope": "91Zr", "quadrupole_coupling_size_MHz": 23.4, "highest_NQR_line_MHz": 7.01}, "Ni1": {"Vzz_1e21_V_per_m2": -2.24, "asymmetry": 0.06, "isotope": "61Ni", "quadrupole_coupling_size_MHz": 8.76, "highest_NQR_line_MHz": 4.38}, "Ni2": {"Vzz_1e21_V_per_m2": -1.44, "asymmetry": 0.6, "isotope": "61Ni", "quadrupole_coupling_size_MHz": 5.63, "highest_NQR_line_MHz": 2.98}, "Ga1": {"Vzz_1e21_V_per_m2": -3.84, "asymmetry": 0.43, "Vzz_axis": "along b (along its bonds to Ga and Zr)", "isotope": "69Ga", "quadrupole_coupling_size_MHz": 15.9, "highest_NQR_line_MHz": 8.18}, "Ga2": {"Vzz_1e21_V_per_m2": -10.1, "asymmetry": 0.84, "Vzz_axis": "along b", "isotope": "69Ga", "quadrupole_coupling_size_MHz": 41.6, "highest_NQR_line_MHz": 23.1}, "Ga3": {"Vzz_1e21_V_per_m2": -9.38, "asymmetry": 0.89, "Vzz_axis": "along b", "isotope": "69Ga", "quadrupole_coupling_size_MHz": 38.8, "highest_NQR_line_MHz": 21.8}}}, "structure": {"cell": {"a": 4.927, "b": 8.095, "c": 8.507}, "sites": [["Zr", "2a", 0, 0, 0], ["Ni", "4h", 0, 0.261, 0.5], ["Ni", "8k", 0.25, 0.25, 0.25], ["Ga", "4g", 0, 0.3388, 0], ["Ga", "4i", 0, 0, 0.3425], ["Ga", "4j", 0.5, 0, 0.1798]], "relaxed_in": "r²SCAN", "starting_structure": "a calculated one from the Alexandria database"}, "ground_state": {"method": "r²SCAN", "program": "our DFT code", "energy_above_hull_meV_per_atom": 13, "magnetic_order": "ferromagnetic", "kind_of_order_is_decided_in_this_method": false}, "notes_on_the_results": {"notes": ["By Löwdin's projections, Ga1's p orbital along the axis of Vzz holds 0.83 electrons, and the two across it 0.78 each on average; Ga2's p orbital along the axis of Vzz holds 0.97 electrons, and the two across it 0.70 each on average; Ga3's p orbital along the axis of Vzz holds 0.98 electrons, and the two across it 0.76 each on average. These counts move charge from anions to cations, so they compare only between sites with like neighbours, and to about 0.03 electron. In our tests such counts followed large changes of a gradient, but not always those of about 10%.", "The gradient at Ni1 and Ni2 is less sure than the known error says. In our repeats of gradients over 0.3 × 10²¹ V/m² that passed our other checks, our DFT code's and VASP's sizes differed by over a quarter at 17 of 48 sites of Ni and 12 of 44 of Ir, against 4% of all others.", "At Zr, Ni1 and Ni2, a coarser mesh of k-points may change the gradient by up to a quarter, or by 0.04 × 10²¹ V/m² where it is small.", "Where the asymmetry is near 1, Vzz's sign and axis say little.", "The remaining notes are on the crystal's structure and ground state.", "The magnetic order is undecided, since the lowest states are too close to rank with confidence. DFT often gives a metal weak moments that the real one lacks, so this one's may not be real."]}, "run_times": {"this_property": ["Our DFT code, r²SCAN single point with electric field gradients, 2 runs (13 atoms, spin-polarised): 49 s (540 k-points) and 85 s (1,215 k-points) on 16 vCPUs (AMD EPYC).", "Our DFT code, r²SCAN single point (13 atoms, 540 k-points, spin-polarised): 53 s on 16 vCPUs (AMD EPYC).", "Together these used 50 vCPU-minutes."]}}